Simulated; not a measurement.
{"formula": "IrI3", "space_group": "R-3", "property": "Bader charges", "method": {"name": "r²SCAN+rVV10, with Bader's analysis of the density", "program": "our DFT code", "known_error": "In our tests on over 100 crystals, our DFT code's and VASP's mean charges of an element differed by 0.01 e in the median, and by about 0.3 e at most, in perchlorates, where our DFT code's match a calculation with all the electrons."}, "notes": ["A Bader charge is not an oxidation state: in a salt it's usually smaller, and in an alloy it also counts how the atoms share the space.", "Our own script averages the atoms' charges, and gives any maximum of the density on a bond between two like atoms of a non-metal or metalloid to those atoms.", "The values leave out spin–orbit coupling.", "The remaining notes are on the crystal's structure and ground state.", "In our tests on compounds of Rh, Ir, Pd, Pt or Au with oxygen or a halogen, the gap in r²SCAN+rVV10 was typically 30 to 50% narrower than HSE06's, which may itself be too wide."], "structure": {"cell": {"a": 6.827, "c": 19.474}, "sites": [["Ir", "6c", 0, 0, 0.166], ["I", "18f", 0.0023, 0.353, 0.4232]], "relaxed_in": "r²SCAN+rVV10", "starting_structure": "a calculated one from the Alexandria database"}, "values": {"mean_charges_e": {"Ir": 0.17, "I": -0.06}, "mean_basin_volumes_Å3": {"Ir": 18.4, "I": 37.5}}, "ground_state": {"method": "r²SCAN+rVV10", "program": "our DFT code", "energy_above_hull_meV_per_atom": 0, "magnetic_order": "none"}, "run_times": {"this_property": ["Our DFT code, r²SCAN+rVV10 single point with Bader charges (8 atoms, 196 k-points): 32 s on 4 vCPUs (Intel Xeon)."]}}